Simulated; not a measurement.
{"series": "Mo in place of Si at the dislocations of 4H-SiC", "what_changes": "the dislocation", "about": "These values are gathered from the members' own records, and the series may have further members that aren't given here. A pair of members is compared in the methods that have both. The methods disagree on it if two put it in opposite orders, each by more than any stated margin, and it's otherwise too close to tell if one is within that margin. Signs are counted likewise. A percentage is null where the mean size is within the margin. Agreement between methods doesn't show that they're right.", "quantities": [{"quantity": "the binding energy at the best place found, with the Fermi level at mid-gap unless a note says otherwise, in eV (positive for attraction)", "methods_and_checks": ["Plane-wave PAW DFT, on periodic arrays of dislocations 1 to 4 nm apart. r²SCAN relaxed the structures, and the other methods are single points. This kind of calculation missed its small check against measurements. In Si, r²SCAN binds neutral O 44% and neutral B 90% more strongly than measured, and neutral Au 53% more weakly, though measurements average over sites. A weaker check of sites, mostly against images of nitride alloys, passed with 9 of 10: in eight cases in GaN, AlN and diamond (four from one experiment) r²SCAN puts the solute on the observed side of the core, as its size alone would, and in GaN it picks the dislocation that gathers more Al, but not the one that gathers more Mg. Binding energies in other hosts, and the charge levels, are unchecked."], "members": [{"member": "basal 30° Shockley partial (C core)", "note": "The main value in HSE06 and the dielectric-dependent r²SCAN hybrid is for another structure at the core, which was relaxed with 2 μB, while r²SCAN's has 0.", "r²SCAN": 1.24, "HSE06": 0.99, "dielectric-dependent r²SCAN hybrid": 0.98}, {"member": "basal 30° Shockley partial (Si core)", "r²SCAN": 0.72, "HSE06": 0.71, "dielectric-dependent r²SCAN hybrid": 0.72}, {"member": "basal 90° Shockley partial (C core; double period)", "note": "Its record lists doubts.", "r²SCAN": 1.73, "HSE06": 1.43, "dielectric-dependent r²SCAN hybrid": 1.49}, {"member": "basal 90° Shockley partial (C core; single period)", "note": "Its record lists doubts.", "r²SCAN": 2.12, "HSE06": 1.85, "dielectric-dependent r²SCAN hybrid": 1.89}, {"member": "basal 90° Shockley partial (Si core; double period)", "r²SCAN": 1.11, "HSE06": 1.09, "dielectric-dependent r²SCAN hybrid": 1.12}, {"member": "basal 90° Shockley partial (Si core; single period)", "r²SCAN": 1.13, "HSE06": 1.06, "dielectric-dependent r²SCAN hybrid": 1.05}, {"member": "Frank partial of vacancy type (C core)", "r²SCAN": 2.35, "HSE06": 2.32, "dielectric-dependent r²SCAN hybrid": 2.34}, {"member": "Frank partial of vacancy type (Si core)", "r²SCAN": 1.42, "HSE06": 1.38, "dielectric-dependent r²SCAN hybrid": 1.43}, {"member": "threading edge (a-type) dislocation", "note": "In r²SCAN the clean cell would itself take up charge at that Fermi level, so the neutral line isn't the true reference there. Its record lists other doubts.", "r²SCAN": 3.73, "HSE06": 3.71, "dielectric-dependent r²SCAN hybrid": 3.7}], "agreement": {"margin": 0.03, "all methods": {"on_each_member's_sign": {"agree": 9, "disagree": 0}, "on_each_pair's_order": {"agree": 33, "disagree": 2, "too_close_to_tell": 1}}, "HSE06 against r²SCAN": {"on_each_member's_sign": {"agree": 9, "disagree": 0}, "on_each_pair's_order": {"agree": 33, "disagree": 2, "too_close_to_tell": 1}, "mean_difference": -0.112, "mean_absolute_difference_as_percent_of_the_mean_size": 6.5, "mean_absolute_difference_in_changes_between_members_as_percent_of_their_mean_size": 13.2}, "dielectric-dependent r²SCAN hybrid against r²SCAN": {"on_each_member's_sign": {"agree": 9, "disagree": 0}, "on_each_pair's_order": {"agree": 33, "disagree": 2, "too_close_to_tell": 1}, "mean_difference": -0.0922, "mean_absolute_difference_as_percent_of_the_mean_size": 5.6, "mean_absolute_difference_in_changes_between_members_as_percent_of_their_mean_size": 12.9}}}]}